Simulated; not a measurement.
{"formula": "Ca2ZnAl", "space_group": "P4/mmm", "property": "plasma frequency and Fermi velocity", "method": {"name": "r²SCAN", "program": "The DFT code and BoltzTraP2 26.3.1", "known_error": "In our tests on 28 metals, its plasma frequencies missed the measured ones by 13% in the median and were mostly too high, most of all in the magnets Fe and FeSn, at 1.7 and 2.6 times the measured."}, "notes": ["BoltzTraP2 interpolated the bands from 476 irreducible k-points. The sums over the Fermi surface are at 300 K, without spin–orbit coupling. The plasma frequency is Drude's, unscreened. All electrons are taken to have one mean free path λ, which isn't calculated. Correlations that make electrons heavier are left out."], "structure": {"cell": {"a": 3.626, "c": 7.612}, "sites": [["Ca", "2g", 0, 0, 0.2406], ["Zn", "1c", 0.5, 0.5, 0], ["Al", "1d", 0.5, 0.5, 0.5]], "relaxed_in": "r²SCAN", "starting_structure": "a calculated one from the Alexandria database"}, "values": {"plasma_frequency_eV": 5.37, "rms_fermi_velocity_1e5_m_per_s": 7.19, "resistivity_times_mean_free_path_1e-16_ohm_m2": 13.1, "lowest_plasma_frequency_eV": 4.71, "highest_plasma_frequency_eV": 5.67, "resistivity_times_mean_free_path_along_best_axis_1e-16_ohm_m2": 12.0, "resistivity_times_mean_free_path_along_worst_axis_1e-16_ohm_m2": 16.4}, "ground_state": {"method": "r²SCAN", "program": "dft", "energy_above_hull_meV_per_atom": 65, "magnetic_order": "none"}, "notes_on_the_results": {"notes": ["The plasma frequency is 5.67 eV in the ab plane and 4.71 along c, with a root mean square of 5.37. On their own k-mesh, these sums have 0.53 states per eV and atom at the Fermi level.", "The resistivity times λ is 12.0 × 10⁻¹⁶ Ω m² in the ab plane and 16.4 along c, with a harmonic mean of 13.1.", "The remaining notes are on the crystal's structure and ground state.", "Another structure of this formula, one from Alexandria in space group Amm2, lies 22 meV per atom below the crystal."]}, "run_times": {"this_property": ["r²SCAN single point with band energies, 5 runs (4 atoms, 432 k-points): from 5 s (bands at 84 k-points) to 16 s (bands at 476 k-points) on 4 vCPUs, summing to 49 s.", "BoltzTraP2, band interpolation and Boltzmann transport, 3 runs (4 atoms, 5 bands): from 9 s (84 irreducible k-points) to 12 s (476 irreducible k-points) on 4 vCPUs (AMD EPYC), summing to 32 s.", "Together these used 5.4 vCPU-minutes."]}}